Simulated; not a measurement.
{"formula": "LaAlO3", "space_group": "Imma", "property": "orbital make-up of the electronic states", "method": {"name": "r²SCAN, with Löwdin's projections of the states", "program": "our DFT code", "known_error": "In our tests on 61 crystals, our DFT code and VASP agreed within 0.05 eV on a centre and 1 point on a share nine times in ten, but another choice of orbitals often changes a share by 10 to 60% of itself, and typically moves a centre by 0.1 eV, or by 0.3 for an early metal's d and 0.7 for a metal's p."}, "notes": ["Our DFT code projects the states on free atoms' orbitals, made orthogonal by Löwdin's method, and our own script averages over energy, so counts and shares are approximate.", "A shell's centre is the mean energy of the middle 80% of its filled states, over all its element's atoms, and its marks are the means around their 10% and 90% points. Its count includes its share of the bonds, so a formally empty shell has one too.", "What a shell has below the lowest energy that is counted, as in the 2s bands of N, O and F, is left out, so its count can be short.", "Energies are from the valence-band top, and states are counted down to −12 eV. A shell may have gaps between its marks, so its centre is a mean and needn't be a level. Weight in a distant band can pull a mark far out, and the centre too.", "The shares of the highest filled and the lowest empty state are means over any states that are degenerate with them. Those within 0.3 eV can differ, since a flatter band nearby can outweigh that state.", "The rest of the states lies in shells that aren't named, such as most elements' outer s, or in no orbital, as between the atoms. Most metals' empty p shells aren't projected on, so their neighbours' counts and shares take in part of that weight.", "The d shell of La is wide enough to take in part of the neighbours' states, so its weight in the filled states can be too high.", "The f shell of La is empty in the free atom, so its count is mixed in from other states, and its weight in the filled states depends much on the projection.", "r²SCAN puts the empty f levels of La too low, so their share of the lowest empty states can be too high.", "The remaining notes are on the crystal's structure and ground state.", "The gap in r²SCAN is typically 20 to 30% too narrow, by our tests."], "values": {"filled_shells": {"La 5d": {"electrons_per_atom": 1.1, "centre_eV": -2.57, "lower_mark_eV": -4.6, "upper_mark_eV": -0.9}, "La 4f": {"electrons_per_atom": 0.2, "centre_eV": -1.61, "lower_mark_eV": -4.0, "upper_mark_eV": -0.4}, "Al 3p": {"electrons_per_atom": 0.6, "centre_eV": -3.89, "lower_mark_eV": -5.5, "upper_mark_eV": -1.9}, "O 2p": {"electrons_per_atom": 5.0, "centre_eV": -2.15, "lower_mark_eV": -4.7, "upper_mark_eV": -0.4}}, "shares_within_0.3_eV_of_the_valence_band_top_percent": {"O 2p": 94, "La 5d": 2, "La 4f": 1, "the rest": 2}, "shares_within_0.3_eV_of_the_conduction_band_bottom_percent": {"La 5d": 80, "La 4f": 11, "O 2p": 2, "the rest": 7}, "shares_of_the_highest_filled_state_percent": {"O 2p": 94, "La 5d": 5, "the rest": 1}, "shares_of_the_lowest_empty_state_percent": {"La 5d": 88, "La 4f": 3, "O 2p": 2, "the rest": 7}}, "structure": {"cell": {"a": 5.36, "b": 7.572, "c": 5.374}, "sites": [["La", "4e", 0, 0.25, 0.4993], ["Al", "4a", 0, 0, 0], ["O", "4e", 0, 0.25, 0.9641], ["O", "8g", 0.25, 0.0183, 0.25]], "relaxed_in": "r²SCAN", "starting_structure": "a calculated one from the Materials Project"}, "ground_state": {"method": "r²SCAN", "program": "our DFT code", "energy_above_hull_meV_per_atom": 0, "magnetic_order": "none"}, "run_times": {"this_property": ["Our DFT code, r²SCAN single point with density of states (10 atoms, 6×6×6 k-mesh, 13×13×13 k-mesh for the density of states): 11 s on 16 vCPUs (AMD EPYC)."]}}